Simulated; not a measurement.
{"formula": "Nd3Ti4O12", "space_group": "Pnma", "property": "electric field gradients and quadrupole couplings", "method": {"name": "r²SCAN+U (U = 1.4 eV on Ti)", "program": "our DFT code", "known_error": "In our tests on 74 crystals, none a known magnet or with a U, 83 quadrupole couplings lay typically 10% from the measured ones, but small ones can be far off, and in four salts with nearly degenerate d orbitals Fe's Mössbauer splittings were mostly 1.6 to 3 times too large."}, "notes": ["The gradients are for atoms at rest. Vzz is the tensor's principal value of largest size. A coupling is the size of eQVzz/h, for the isotope's tabulated quadrupole moment Q (Stone, IAEA, INDC(NDS)-0833, 2021). A site's number counts its element's sites in the structure's order.", "The gradients are those of the magnetic state, whose order, uneven filling of the orbitals or slight distortion can give a site a gradient or an asymmetry that the structure's symmetry forbids. Where it makes a site's atoms differ, the largest is given. An NQR line leaves out the hyperfine field of that order, which would split it.", "Any hyperfine field from the 4f moments of Nd is left out.", "The remaining notes are on the crystal's structure and ground state.", "Nd is calculated as trivalent, with its 4f electrons held in the core, so their moment and levels are left out. Its PAW file is pslibrary's, regenerated with an added f projector that was set by agreement with VASP.", "r²SCAN+U can choose the wrong magnetic order, or give one to a crystal that really has none.", "A U can give moments to a compound with one d electron that really has none, as it does the metal SrVO₃, and VO₂, whose ions really pair."], "caution": "Some of these results are doubtful; see the notes after them.", "structure": {"cell": {"a": 22.159, "b": 7.611, "c": 5.446}, "sites": [["Nd", "4c", 0.0277, 0.25, 0.0448], ["Nd", "4c", 0.177, 0.25, 0.5784], ["Nd", "4c", 0.2984, 0.25, 0.0646], ["Ti", "8d", 0.0606, 0.5113, 0.5487], ["Ti", "8d", 0.1772, 0.5011, 0.0644], ["O", "4c", 0.0699, 0.25, 0.4715], ["O", "4c", 0.1931, 0.25, 0.1519], ["O", "4c", 0.3135, 0.25, 0.5047], ["O", "4c", 0.4377, 0.25, 0.1627], ["O", "8d", 0.0127, 0.5381, 0.2511], ["O", "8d", 0.1142, 0.0602, 0.8663], ["O", "8d", 0.1419, 0.5309, 0.381], ["O", "8d", 0.2376, 0.0382, 0.8016]], "relaxed_in": "r²SCAN+U (U = 1.4 eV on Ti)", "starting_structure": "a calculated one from the Materials Project"}, "values": {"sites": {"Nd1": {"Vzz_1e21_V_per_m2": null}, "Nd2": {"Vzz_1e21_V_per_m2": null}, "Nd3": {"Vzz_1e21_V_per_m2": null}, "Ti1": {"Vzz_1e21_V_per_m2": -2.25, "asymmetry": 0.84, "Vzz_axis": "at 77° to its shortest bond (to O)", "isotope": "49Ti", "quadrupole_coupling_size_MHz": 13.4, "highest_NQR_line_MHz": 2.66}, "Ti2": {"Vzz_1e21_V_per_m2": 3.98, "asymmetry": 0.7, "Vzz_axis": "at 33° to its shortest bond (to O)", "isotope": "49Ti", "quadrupole_coupling_size_MHz": 23.8, "highest_NQR_line_MHz": 4.83}, "O1": {"Vzz_1e21_V_per_m2": -2.09, "asymmetry": 0.59, "isotope": "17O", "quadrupole_coupling_size_MHz": 1.29, "highest_NQR_line_MHz": 0.366}, "O2": {"Vzz_1e21_V_per_m2": 2.79, "asymmetry": 0.26, "isotope": "17O", "quadrupole_coupling_size_MHz": 1.73, "highest_NQR_line_MHz": 0.512}, "O3": {"Vzz_1e21_V_per_m2": -1.91, "asymmetry": 0.85, "isotope": "17O", "quadrupole_coupling_size_MHz": 1.18, "highest_NQR_line_MHz": 0.321}, "O4": {"Vzz_1e21_V_per_m2": -1.88, "asymmetry": 0.28, "isotope": "17O", "quadrupole_coupling_size_MHz": 1.16, "highest_NQR_line_MHz": 0.344}, "O5": {"Vzz_1e21_V_per_m2": 0.99, "asymmetry": 0.68, "isotope": "17O", "quadrupole_coupling_size_MHz": 0.615, "highest_NQR_line_MHz": 0.171}, "O6": {"Vzz_1e21_V_per_m2": -1.73, "asymmetry": 0.68, "isotope": "17O", "quadrupole_coupling_size_MHz": 1.07, "highest_NQR_line_MHz": 0.299}, "O7": {"Vzz_1e21_V_per_m2": 2.08, "asymmetry": 0.49, "isotope": "17O", "quadrupole_coupling_size_MHz": 1.29, "highest_NQR_line_MHz": 0.371}, "O8": {"Vzz_1e21_V_per_m2": -2.2, "asymmetry": 0.79, "isotope": "17O", "quadrupole_coupling_size_MHz": 1.36, "highest_NQR_line_MHz": 0.373}}}, "ground_state": {"method": "r²SCAN+U", "program": "our DFT code", "energy_above_hull_meV_per_atom": 0, "magnetic_order_without_4f_moments": "antiferromagnetic", "kind_of_order_is_decided_in_this_method": false}, "notes_on_the_results": {"notes": ["In 10²¹ V/m², Vzz comes out as +13.9 (asymmetry 0.47) at Nd1, +10.8 (asymmetry 0.79) at Nd2 and +12.4 (asymmetry 0.60) at Nd3. That isn't given as a value, since the 4f electrons are frozen as a round shell, which leaves out their own gradient.", "Where the asymmetry is near 1, Vzz's sign and axis say little.", "The remaining notes are on the crystal's structure and ground state.", "Learned potentials relaxed some other structures of this formula and put them higher, and DFT didn't calculate them, so one may still be lower.", "The magnetic order is undecided, since the lowest states are too close to rank with confidence.", "The gap depends on the order: in r²SCAN+U and on the same k-points, another state, with a net moment of 0.5 μB per formula unit, has a gap that is 0.09 eV narrower."]}, "run_times": {"this_property": ["Our DFT code, r²SCAN+U single point with electric field gradients (76 atoms, 48 k-points, spin-polarised): 3.9 min on 16 vCPUs (AMD EPYC)."]}}